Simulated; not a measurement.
{"formula": "SrRhF6", "space_group": "R-3m", "property": "magnetic ordering temperature, exchange couplings and magnons", "method": {"name": "r²SCAN fit to collinear orders' energies, with a classical Monte Carlo", "program": "The DFT code and UppASD 6.0.2", "known_error": "On insulators in our tests, it came within a quarter of the measured ordering temperature for 8 of 17, and was mostly too high."}, "notes": ["These values belong to the calculated collinear order, which may well not be the real one, and another order would have others.", "The couplings are from the energies of collinear orders, with the relaxed crystal held. 16 runs were made, in cells of up to 32 atoms. The k-meshes have 40 to 108 points.", "The Curie–Weiss temperature is much rougher than an ordering temperature, and can have the wrong sign where couplings compete.", "With the same couplings, quantum spins S would have mean-field and Curie–Weiss temperatures (S + 1)/S times as large as these classical ones.", "The remaining notes are on the crystal's structure and ground state.", "r²SCAN can choose the wrong magnetic order, or give one to a crystal that really has none."], "caution": "Some of these results are doubtful; see the notes after them.", "values": {"curie_temperature_K": null}, "structure": {"cell": {"a": 7.224, "c": 6.974}, "sites": [["Sr", "3a", 0, 0, 0], ["Rh", "3b", 0, 0, 0.5], ["F", "18h", 0.1197, 0.8803, 0.6708]], "relaxed_in": "r²SCAN", "starting_structure": "a calculated one from the Materials Project"}, "ground_state": {"method": "r²SCAN", "program": "dft", "energy_above_hull_meV_per_atom": 5, "magnetic_order": "ferromagnetic", "kind_of_order_is_decided_in_this_method": false}, "notes_on_the_results": {"notes": ["The fit is too poor for any of the figures below to be given as a value. Such a misfit comes from couplings of more than two spins, from orbitals that are filled differently in different orders, or from longer couplings than could be fitted.", "They are fitted to E = −Σ J e·e over pairs of unit vectors, so a positive J favours parallel spins. There are 5 couplings, out to 8.7 Å, which take in those of longer bonds. Of the couplings, 3 are too small to tell from none, and taken as none. The fit misses the energies by 16 meV per spin, where those energies span 120 meV per spin. The spins are Rh 1.0 μB, by the orders' net moments.", "The chief couplings in meV, each with the first atom's number of such neighbours: Rh–Rh −19.4 (6 at 7.22 Å), +7.7 (6 at 8.66 Å).", "All of one atom's couplings add up to: Rh −70.7 meV.", "Cooled in UppASD, the model ends in another collinear order, 78 meV per spin below this order. In that state the Rh–Rh pairs at 7.22 Å that are parallel in this order have a mean cosine of −0.33.", "In a classical Monte Carlo (UppASD) the cooled state orders at 191 K, against 328 K in mean field. That state isn't the collinear order that was calculated. The order's stiffness depends on distant couplings, which stand in for all longer ones, so the Monte Carlo's figure is rough. The Curie–Weiss temperature is −273 K.", "The remaining notes are on the crystal's structure and ground state.", "The crystal lies 5 meV per atom above another structure of this formula, one built by analogy with a form of BaIrF₆, in space group R-3.", "The magnetic order is undecided, since the lowest states are too close to rank with confidence.", "The gap depends on the order: in r²SCAN and on the same k-points, another state, with opposed spins and no net moment, has a gap that is 0.13 eV wider.", "A distortion to a lower symmetry strains the crystal by up to 2.9% and shifts atoms by up to 0.01 Å, which is averaged out in the structure that is given.", "Without a U, the gap in r²SCAN of a compound with moments on an open d shell can be several times too narrow.", "The ground state leaves out spin–orbit coupling, which is strong on Rh, and can change or remove the moments, and with them the order and any gap."]}, "run_times": {"this_property": ["r²SCAN single point, 14 runs (spin-polarised): from 6 s (16 atoms, 96 k-points) to 75 s (32 atoms, 40 k-points) on 16 vCPUs, summing to 8.0 min.", "r²SCAN single point, 2 runs (16 atoms, 80 k-points, spin-polarised): 15 to 17 s each on 4 vCPUs (AMD EPYC).", "UppASD, classical Heisenberg Monte Carlo temperature scan with the model's ground state (2 spins and 12 couplings per cell, supercells of some thousands of spins): 19 s on 16 vCPUs (Intel Xeon).", "Together these used 2.3 vCPU-hours."]}}